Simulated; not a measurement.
{"formula": "K2VW3O12", "space_group": "C2/m", "property": "relaxed structure and formation energy", "method": {"name": "r²SCAN+U (U = 1 eV on V and 3 eV on W)", "program": "dft", "known_error": "On oxides and halides with a U in our tests, it missed measured formation enthalpies by 0.03 eV per atom and volumes by 1% on average. Its competing phases and elements may have used any of our builds. Put on one zero, their energies agreed within 0.13 meV per atom in nine of ten, but about one magnetic run in fifty ended in another state."}, "notes": ["A learned potential took the relaxation's first steps, and DFT finished it. No distortion of lower symmetry was looked for, except any that an order of spins or orbitals brings, so the crystal may be unstable against one.", "The values with spin–orbit coupling rest on a further run, with no atom moved and the spins started along c. All the others leave it out.", "The hull is built from a list of measured and predicted phases of these elements, in the same method. Most of those were relaxed by a learned potential and then loosely by DFT, which in a few left the potential's cell as it was.", "The energies of the metals with a U, and of O₂, F₂ and Cl₂, each have a shift that is fitted to measured formation enthalpies.", "A label such as W1 counts that element's sites, in the structure's order.", "The formation energy is relative to bcc K, V's fitted energy, W's fitted energy and O₂'s fitted energy.", "Our list of phases has no other structure of this formula, so none was compared.", "Its gap is called direct or indirect in the zone of the magnetic cell, which is twice as large as the crystal's primitive cell and folds its bands.", "The formation energy isn't corrected for spin–orbit coupling.", "In our tests on six oxides and oxyhalides of Ti or V with one d electron, the gap in r²SCAN with a U was 0.1 to 0.7 eV too narrow in three, but about 0.8 too wide in the three whose measured gaps are only 0.1 to 0.2 eV.", "r²SCAN+U can choose the wrong magnetic order, or give one to a crystal that really has none.", "A U can give moments to a compound with one d electron that really has none, as it does the metal SrVO₃, and VO₂, whose ions really pair.", "With a U, an order of the d orbitals can distort a crystal far more than it really does."], "caution": "Some of these results are doubtful; see the notes after them.", "values": {"formation_energy_eV_per_atom": -2.288, "energy_above_hull_meV_per_atom": 35, "band_gap_eV": 1.04, "gap_is_direct": false, "least_direct_gap_eV": 1.1, "density_g_per_cm3": 5.5, "volume_Å3_per_atom": 14.65, "magnetic_order": "antiferromagnetic", "kind_of_order_is_decided_in_this_method": true, "net_moment_μB_per_formula_unit": 0.0, "band_gap_with_spin_orbit_eV": 1.01, "dimensions_of_bonding": 3, "is_polar": false, "nearest_neighbours_Å": {"W–O": 1.87, "V–O": 1.9, "K–O": 2.96}, "neighbours": {"K": "9 O at 2.96 to 3.39 Å [6 more O at 3.72 to 3.75 Å]", "V": "6 O (4 at 1.90 and 2 at 1.93 Å) [VO₆ octahedron]", "W1 and W2": "6 O at 1.87 to 1.93 Å [WO₆ octahedron]", "O1 and O3": "1 W at 1.87 Å, 1 V at 1.90 to 1.93 Å (W–O–V 141 to 142°) and 1 K at 2.96 to 3.05 Å", "O2 and O4": "2 W at 1.92 to 1.93 Å (140 to 141° apart) and 2 K at 3.25 to 3.39 Å"}, "shortest_distances_of_other_pairs_Å": {"V–W": 3.57, "W–W": 3.63, "K–W": 3.85}, "lowest_mixture_of_other_formulas": [{"formula": "K2W4O13", "space_group": "P1", "share_of_atoms": 0.633, "formation_energy_eV_per_atom": -2.277, "structure_is_from": "the Materials Project"}, {"formula": "K2V3O8", "space_group": "P4bm", "share_of_atoms": 0.144, "formation_energy_eV_per_atom": -2.456, "structure_is_from": "the Materials Project"}, {"formula": "K2W2O7", "space_group": "P2_1/c", "share_of_atoms": 0.122, "formation_energy_eV_per_atom": -2.32, "structure_is_from": "the Materials Project"}, {"formula": "V2WO6", "space_group": "P4_2/mnm", "share_of_atoms": 0.1, "formation_energy_eV_per_atom": -2.421, "structure_is_from": "the Materials Project"}], "energy_above_that_mixture_meV_per_atom": 35}, "structure": {"cell": {"a": 12.279, "b": 7.254, "c": 7.168, "beta": 124.31}, "sites": [["K", "4i", 0.3524, 0, 0.6386], ["V", "2a", 0, 0, 0], ["W", "2c", 0, 0, 0.5], ["W", "4e", 0.25, 0.25, 0], ["O", "4i", 0.0618, 0, 0.3146], ["O", "4i", 0.3133, 0, 0.0582], ["O", "8j", 0.1243, 0.1861, 0.0582], ["O", "8j", 0.1286, 0.186, 0.6869]], "relaxed_in": "r²SCAN+U (U = 1 eV on V and 3 eV on W)", "before_relaxation": {"source": "a calculated one from the Alexandria database", "space_group": "R-3m", "cell": {"a": 7.37, "c": 17.698}, "sites": [["K", "6c", 0, 0, 0.3592], ["V", "3a", 0, 0, 0], ["W", "9d", 0.5, 0, 0.5], ["O", "18h", 0.1235, 0.8765, 0.9362], ["O", "18h", 0.1245, 0.8755, 0.1906]]}}, "notes_on_the_results": {"notes": ["The crystal's structure is within 0.1 Å of space group R-3m.", "The crystal's relaxation began in space group R-3m with 18 atoms in the primitive cell, and didn't keep that symmetry.", "Through its 6 O, V shares corners with 6 W. Through its 6 O, each W shares corners with 2 V and 4 W (W–O–W 140 to 141°). That count leaves out K.", "The spins lie 7.1 Å or more apart and hardly couple, so they would be paramagnetic at all but the lowest temperatures.", "Occupations of the d shells' natural orbitals, out of 1 for each spin, with U = 1 eV on V and 3 eV on W: V, majority 0.97, 0.34, 0.31, 0.21 × 2 and minority 0.30, 0.29, 0.18, 0.17, 0.12; W2, 0.40, 0.38, 0.35, 0.34, 0.31 in both spins; W1, 0.40, 0.38, 0.35, 0.34, 0.31 in both spins.", "The electrons with a U may settle in several states, and this is the lowest that a search found in this cell. The orbitals with a U have less symmetry than the starting structure, and the atoms were free to follow."]}, "run_times": {"relaxation_and_ground_state": ["The learned potential PET-OMat, first guess at the structure, which DFT may not use (18 atoms): 13 s on 4 vCPUs (AMD EPYC).", "r²SCAN+U single point (18 atoms, 50 k-points, spin-polarised): 36 s on 4 vCPUs (Intel Xeon).", "r²SCAN+U search for the lowest filling of the orbitals, 3 runs (spin-polarised, light settings): from 64 s (36 atoms, 4 k-points) to 3.7 min (18 atoms, 2×2×2 k-mesh) on 4 vCPUs (Intel Xeon), summing to 7.8 min.", "r²SCAN+U single point, 7 runs (18 atoms): from 25 s (48 k-points, light settings) to 52 s (48 k-points, spin-polarised) on 4 vCPUs (Intel Xeon), summing to 4.9 min.", "r²SCAN+U single point, 8 runs (spin-polarised): from 11 s (36 atoms, 15 k-points, light settings) to 52 s (18 atoms, 192 k-points) on 16 vCPUs (Intel Xeon), summing to 3.8 min.", "r²SCAN+U relaxation, 6 runs (spin-polarised): from 23 s (18 atoms, 144 k-points, 2 steps) to 63 s (36 atoms, 75 k-points, 2 steps) on 16 vCPUs (Intel Xeon), summing to 4.0 min.", "r²SCAN+U single point with band energies, 4 runs (36 atoms, spin-polarised): from 19 s (15 k-points, bands at 11 k-points) to 1.8 min (75 k-points, bands at 53 k-points) on 16 vCPUs (Intel Xeon), summing to 4.6 min.", "r²SCAN+U+SOC single point with band energies (36 atoms, 15 k-points, bands at 11 k-points): 66 s on 16 vCPUs (Intel Xeon).", "Together these used 4.5 vCPU-hours."]}}